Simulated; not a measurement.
{"formula": "Ba2OsO5(OH)", "space_group": "Cm", "property": "magnetic ordering temperature, exchange couplings and magnons", "method": {"name": "r²SCAN fit to collinear orders' energies, with a classical Monte Carlo", "program": "The DFT code and UppASD 6.0.2", "known_error": "On insulators in our tests, it came within a quarter of the measured ordering temperature for 8 of 17, and was mostly too high."}, "notes": ["The couplings are from the energies of collinear orders, with the relaxed crystal held. 20 runs were made, in cells of up to 40 atoms. The k-meshes have 32 to 80 points.", "The magnons are from linear spin-wave theory without anisotropy.", "The Curie–Weiss temperature is much rougher than an ordering temperature, and can have the wrong sign where couplings compete.", "A coupling's neighbours are the number of such pairs that an atom of its first site has, on average.", "With the same couplings, quantum spins S would have mean-field and Curie–Weiss temperatures (S + 1)/S times as large as these classical ones.", "The values leave out spin–orbit coupling.", "The remaining notes are on the crystal's structure and ground state.", "The magnetic orders were compared without spin–orbit coupling, which is strong on Os, and can change which is lowest.", "r²SCAN can choose the wrong magnetic order, or give one to a crystal that really has none."], "caution": "The crystal's structure or ground state is in some doubt; see the notes after the results.", "structure": {"cell": {"a": 8.005, "b": 9.055, "c": 5.479, "beta": 133.03}, "sites": [["Ba", "4b", 0, 0.2367, 0], ["Os", "2a", 0.5013, 0, 0.5041], ["O", "2a", 0.1829, 0, 0.3986], ["O", "2a", 0.2842, 0, 0.0513], ["O", "2a", 0.6197, 0, 0.9236], ["O", "2a", 0.7565, 0, 0.5733], ["O", "4b", 0.4972, 0.2108, 0.5021], ["H", "2a", 0.1889, 0, 0.5813]], "relaxed_in": "r²SCAN", "starting_structure": "a calculated one from the Alexandria database"}, "values": {"neel_temperature_K": 14, "mean_field_temperature_K": 22, "curie_weiss_temperature_K": -35, "model_keeps_the_order": true, "magnon_bandwidth_meV": 15, "fastest_magnon_speed_km_per_s": 10, "slowest_magnon_speed_km_per_s": 3.4, "mean_spins_with_what_they_induce_μB": {"Os": 1.0}, "chief_couplings": [{"pair": "Os–Os", "distance_Å": 5.48, "neighbours": 2, "spins": "opposed", "J_meV": -0.33}, {"pair": "Os–Os", "distance_Å": 5.85, "neighbours": 2, "spins": "opposed", "J_meV": -1.84}, {"pair": "Os–Os", "distance_Å": 6.05, "neighbours": 4, "spins": "opposed", "J_meV": -0.76}, {"pair": "Os–Os", "distance_Å": 6.05, "neighbours": 4, "spins": "parallel", "J_meV": -0.44}]}, "ground_state": {"method": "r²SCAN", "program": "dft", "energy_above_hull_meV_per_atom": 0, "magnetic_order": "antiferromagnetic"}, "notes_on_the_results": {"notes": ["They are fitted to E = −Σ J e·e over pairs of unit vectors, so a positive J favours parallel spins. There are 7 couplings, out to 9.1 Å, which take in those of longer bonds. Of the couplings, 3 are too small to tell from none, and taken as none. The fit misses the energies by 0.02 meV per spin, where those energies span 7.4 meV per spin.", "All of one atom's couplings add up to: Os +5.64 meV. In such a sum each counts as positive where it favours this order. In the model, parallel spins lie 7.4 meV per spin above this order, with the structure held.", "In the model this order is stable against every small turn, so no spiral, canting or other order lies lower.", "The remaining notes are on the crystal's structure and ground state.", "Without a U, the gap in r²SCAN of a compound with moments on an open d shell can be several times too narrow."]}, "run_times": {"this_property": ["r²SCAN single point, 20 runs (spin-polarised): from 8 s (20 atoms, 64 k-points) to 60 s (40 atoms, 36 k-points) on 16 vCPUs, summing to 8.4 min.", "UppASD, classical Heisenberg Monte Carlo temperature scan with the model's ground state and spin waves (2 spins and 12 couplings per cell, supercells of some thousands of spins): 15 s on 16 vCPUs (AMD EPYC).", "Together these used 2.3 vCPU-hours."]}}